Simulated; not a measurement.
{"formula": "Li2HgGeF8", "space_group": "C2/m", "property": "effective masses", "method": {"name": "r²SCAN without spin–orbit coupling or phonons, as the bare bands' conductivity masses, averaged over each edge's carriers at 300 K", "program": "The DFT code and BoltzTraP2 26.3.1", "known_error": "In our tests against HSE06 with spin–orbit coupling, r²SCAN's mean masses were 8% off for the electrons of 12 semiconductors and 13% off for the holes of nine, which were mostly too light."}, "notes": ["A carrier's mass is the harmonic mean over directions.", "The distance to the next band is the least at one k-point, among the states within 0.1 eV of the edge.", "Spin–orbit coupling on its heavy atoms can change the masses markedly.", "Values are capped at 50 mₑ. A heavier mass is only rough, and the interpolation's noise can make it far too light.", "Coordinates of k are in the reciprocal axes of the conventional cell.", "The remaining notes are on the crystal's structure and ground state.", "The gap of a halide in r²SCAN is typically 25 to 35% too narrow, by our tests."], "values": {"electron_mass_mₑ": 0.7, "electron_masses_by_direction_mₑ": {"at 2° from a": 0.46, "at 2° from the normal to the ab plane": 0.91, "along b": 0.99}, "electron_density_of_states_mass_mₑ": 0.73, "effective_density_of_conduction_states_at_300_K_per_cm3": 1.6e+19, "conduction_bottom_at": "Γ", "distance_to_the_next_conduction_band_eV": 3.26, "hole_mass_mₑ": 2.0, "hole_masses_by_direction_mₑ": {"at 9° from a": 1.1, "at 9° from the normal to the ab plane": 1.6, "along b": "over 50"}, "hole_density_of_states_mass_mₑ": 5.8, "effective_density_of_valence_states_at_300_K_per_cm3": 3.5e+20, "valence_top_at": "zone-boundary point k = (0.5, 0.5, −0.5)", "distance_to_the_next_valence_band_eV": 1.13}, "structure": {"cell": {"a": 6.584, "b": 6.354, "c": 6.864, "beta": 94.48}, "sites": [["Li", "4i", 0.4773, 0, 0.7525], ["Hg", "2a", 0, 0, 0], ["Ge", "2c", 0, 0, 0.5], ["F", "4i", 0.2706, 0, 0.5117], ["F", "4i", 0.3135, 0, -0.0017], ["F", "8j", 0.0082, 0.2004, 0.6898]], "relaxed_in": "r²SCAN", "starting_structure": "a calculated one from the Alexandria database"}, "ground_state": {"method": "r²SCAN", "program": "dft", "energy_above_hull_meV_per_atom": 49, "magnetic_order": "none"}, "notes_on_the_results": {"notes": ["Holes, whose edge lies at the zone-boundary point k = (0.5, 0.5, −0.5): 1.15 mₑ at 9° from a, 1.62 at 9° from the normal to the ab plane and 110 along b, with a harmonic mean of 2.01. Their density-of-states mass, with all bands and valleys, is 5.80 mₑ. At the edge's own wavevector, the next band lies 1.36 eV lower. Among the states within 0.1 eV of the edge, that vertical distance falls to about 1.13 eV."]}, "run_times": {"this_property": ["r²SCAN single point with band energies (12 atoms, 64 k-points, bands at 113 k-points): 35 s on 4 vCPUs (Intel Xeon).", "r²SCAN single point with band energies, 4 runs (12 atoms, 64 k-points): from 10 s to 18 s (both of those: bands at 320 k-points) on 16 vCPUs (Intel Xeon), summing to 51 s.", "BoltzTraP2, band interpolation and Boltzmann transport (12 atoms, 2 bands, 637 irreducible k-points): 7 s on 4 vCPUs (Intel Xeon).", "Together these used 16 vCPU-minutes."]}}